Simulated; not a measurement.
{"formula": "SrNi2Al9", "space_group": "P6/mmm", "property": "surface energy and work function", "of": {"face": "(2 0 -2 1)", "termination": "NiAl, with 2 Al at 0.69 Å beneath it as cut"}, "method": {"name": "r²SCAN on a slab", "program": "dft", "known_error": "In our r²SCAN tests, work functions were 0.2 eV too low on average and up to 0.7 (37 faces of 16 crystals), and five elements' mean surface energies within 21% of measurement; compounds' are untested."}, "notes": ["The slab has no spin, so any moment that Ni would take up at the face is left out.", "The surface stress is rough: in our test on one face of a metal, it went from 0.8 to 1.9 N/m with the mesh and the thickness.", "The cut breaks 22.0 Al–Al (2.82 to 2.90 Å), 9.8 Ni–Al (2.27 to 2.55 Å), 7.3 Sr–Al (3.50 Å) and 1.2 Sr–Sr (3.91 Å) bonds per nm², for the two new faces together.", "The slab is bare and stoichiometric. A learned potential (PET-OMat) chose its cut and starting positions, from which r²SCAN relaxed it. A reconstruction may have been missed, and no other thickness was tried."], "structure": {"cell": {"a": 7.873, "c": 3.911}, "sites": [["Sr", "1a", 0, 0, 0], ["Ni", "2c", "1/3", "2/3", 0], ["Al", "3f", 0.5, 0, 0], ["Al", "6m", 0.2128, 0.4256, 0.5]], "relaxed_in": "r²SCAN", "starting_structure": "a calculated one from the Materials Project", "slab": {"atoms": 48, "thickness_A": 10.3, "surface_cell": {"a": 7.87, "b": 11.1, "gamma": 69.2}}}, "values": {"surface_energy_J_per_m2": 1.0, "work_function_eV": 4.09, "tensile_surface_stress_averaged_over_directions_N_per_m": 2.0, "outer_atoms_move_out_from_slab_middle_A": {"Ni": -0.17, "Al": -0.27}}, "ground_state": {"method": "r²SCAN", "program": "dft", "energy_above_hull_meV_per_atom": 0, "magnetic_order": "none"}, "run_times": {"this_property": ["The learned potential PET-OMat, first guess at the structure, which DFT may not use (12 atoms): 8 s on 4 vCPUs (AMD EPYC).", "The learned potential PET-OMat, screening and relaxations of candidate slabs, 3 runs (at most 112 atoms): from 57 s (1 face) to 3.0 min (9 faces) on 16 vCPUs, summing to 5.1 min.", "r²SCAN relaxation in a fixed cell, 5 runs (cell with vacuum): from 32 s (24 atoms, 50 k-points, 5 steps) to 62 s (36 atoms, 30 k-points, 5 steps) on 16 vCPUs (AMD EPYC), summing to 3.8 min.", "r²SCAN single point, 8 runs: from 19 s (12 atoms, 980 k-points) to 60 s (36 atoms, 56 k-points, cell with vacuum) on 16 vCPUs (AMD EPYC), summing to 4.8 min.", "r²SCAN single point (12 atoms, 952 k-points): 42 s on 4 vCPUs (AMD EPYC).", "Together these used 3.7 vCPU-hours.", "These runs were for 5 cuts of its faces together."]}}